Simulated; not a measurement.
{"material": "amorphous Si₇₉Mg₂₁ oxynitride with 16% N", "nominal_atomic_percent": {"Mg": 7.9, "N": 9.98, "O": 52.39, "Si": 29.73}, "how_its_cells_were_made": "The learned potential PET-MAD-S 1.6 cooled 6 melts of about 100 atoms (starting temperature 4000 to 4500 K) at 89 to 98 K/ps, with its pressure corrected to DFT's, to 45% of their starting temperature, and then to 300 K in a few ps. VASP, in r²SCAN+rVV10 without spin, then relaxed each glass's atoms and volume at 0 K. Springs kept the hot anions from pairing. So fast a quench leaves more disorder than a real glass has, and the composition may really crystallise or unmix.", "cell": "Number 1 of 6. One cell's values scatter about the glass's.", "atoms_in_the_cell": {"Mg": 8, "N": 10, "O": 53, "Si": 30}, "structure": {"method": "A learned potential's quench, last relaxed in r²SCAN+rVV10 by our DFT code.", "cubic_cell_side_angstrom": 10.992, "positions_angstrom": {"Mg": [[6.35, 8.06, 0.93], [5.02, 10.41, 10.94], [3.08, 2.27, 1.5], [5.13, 10.19, 4.87], [3.62, 8.13, 2.52], [0.2, 3.89, 0.51], [1.73, 4.69, 6.14], [0.75, 7.31, 10.44]], "N": [[9.76, 8.51, 9.52], [10.79, 2.42, 10.15], [2.6, 6.24, 2.8], [0.52, 5.04, 4.53], [2.17, 2.26, 3.55], [4.96, 6.4, 5.29], [4.44, 1.25, 4.95], [5.03, 4.45, 7.63], [6.08, 1.83, 7.38], [2.39, 5.68, 7.83]], "O": [[6.83, 9.27, 5.19], [10.68, 5.7, 0.03], [2.28, 6.69, 5.36], [5.89, 2.89, 9.8], [10.23, 4.36, 8.29], [6.41, 3.4, 1.23], [8.53, 6.23, 9.01], [1.23, 2.81, 7.85], [9.3, 10.34, 5.05], [8.27, 0.26, 2.81], [2.44, 6.48, 0.21], [7.68, 3.84, 8.29], [3.86, 8.75, 4.46], [4.41, 5.1, 1.15], [2.07, 9.19, 2.0], [4.45, 3.09, 2.87], [8.71, 5.49, 6.52], [8.77, 9.94, 0.66], [4.35, 8.4, 0.25], [10.53, 10.27, 7.6], [10.53, 9.88, 2.74], [4.66, 1.37, 0.58], [5.17, 10.64, 6.87], [0.59, 7.79, 7.56], [2.38, 8.0, 9.34], [2.08, 3.99, 1.05], [5.63, 7.61, 2.74], [9.79, 1.86, 7.57], [10.9, 7.86, 1.22], [4.4, 6.2, 9.56], [6.28, 9.99, 1.42], [0.55, 7.73, 3.75], [8.48, 7.03, 0.58], [6.11, 5.13, 3.16], [7.57, 6.53, 4.49], [8.89, 4.12, 4.3], [7.34, 1.2, 0.48], [3.23, 3.63, 9.37], [9.76, 5.75, 2.53], [6.9, 8.16, 10.02], [2.18, 1.26, 9.93], [6.06, 10.8, 9.38], [10.74, 3.38, 2.47], [3.75, 3.89, 5.32], [0.19, 10.62, 10.63], [3.41, 1.57, 7.59], [10.6, 1.21, 3.75], [3.37, 8.14, 6.99], [8.99, 8.4, 6.79], [7.91, 10.77, 7.18], [1.07, 1.44, 1.35], [6.56, 4.26, 5.54], [8.96, 0.19, 9.43]], "Si": [[8.76, 4.99, 8.03], [2.55, 2.31, 8.72], [3.64, 2.55, 4.24], [6.04, 6.58, 3.9], [3.68, 7.54, 5.49], [7.93, 5.09, 5.17], [9.66, 10.91, 3.58], [10.71, 2.85, 8.54], [9.68, 10.06, 10.35], [8.19, 9.52, 5.89], [2.81, 5.37, 1.42], [2.18, 7.35, 7.79], [3.73, 5.02, 8.61], [6.17, 3.28, 8.26], [3.56, 7.34, 10.34], [4.65, 1.25, 6.59], [9.36, 0.36, 7.89], [6.05, 2.16, 0.24], [10.24, 8.66, 7.81], [9.91, 6.54, 1.16], [0.7, 2.05, 2.9], [6.34, 0.2, 7.91], [5.06, 4.78, 5.94], [7.62, 10.87, 1.36], [0.64, 8.73, 2.47], [10.27, 4.57, 3.55], [8.31, 7.5, 9.96], [1.43, 6.37, 3.98], [0.73, 1.17, 10.74], [5.37, 4.21, 2.12]]}}, "density": {"method": "The volume that VASP's r²SCAN+rVV10 gave after the learned potential's quench.", "known_error": "It was 4% from the measured density (root mean square) in 45 oxide glasses and dense films.", "g_per_cm3": 2.53}, "thermal_conductivity": {"method": "Calculated by the harmonic theory of Allen and Feldman, in r²SCAN+rVV10 without spin, by our plane-wave PAW DFT code. That relaxed the cell's atoms again at its volume, to 0.003 eV/Å, and found its force constants by perturbation theory, at 500 eV and Γ. They were interpolated to 4×4×4 wavevectors, with the long-ranged forces of the Born charges. A mode's diffusivity sums its couplings to the others by the heat flux, and we gave that sum's delta function a Gaussian's standard deviation of 1.5 meV, which is four spacings of the lower half of the modes. The modes have Bose–Einstein statistics, and the structure is frozen at every temperature. Anharmonicity, the long free paths of sound waves, any electrons' heat and a film's interfaces are left out.", "known_error": "It usually reads low, and it failed its check on films. For about 55 bulk oxide glasses at room temperature, it gave a median 0.8 of the measured value, and 0.65 to 1.1 for eight in ten. About a quarter of those were measured as diffusivities, which we multiplied by our own heat capacities. For 19 oxide and nitride films the median was 0.8 too, but that range was 0.5 to 1.6, and it predicted the changes between one laboratory's films no better than assuming none. In–Zn and In–Ga–Zn oxides read 0.45 to 0.75, and no oxide of Hf or Zr could be checked. Other temperatures are nearly unchecked, and the cold values can be much lower still, as Si₃N₄'s was at 100 K.", "at_300_k_w_per_m_k": 0.959, "along_x_y_and_z_at_300_k_w_per_m_k": [0.992, 0.853, 1.03], "by_temperature_w_per_m_k": {"100 K": 0.433, "150 K": 0.635, "200 K": 0.779, "250 K": 0.882, "300 K": 0.959, "400 K": 1.06, "500 K": 1.13, "600 K": 1.17}}, "dielectric_response": {"method": "Perturbation theory in r²SCAN+rVV10 by our DFT code, on a shifted 2×2×2 mesh, with the ions' part from the harmonic modes at Γ. One soft mode can dominate that part in a cell.", "known_error": "These weren't themselves checked against measurements. In 356 oxide cells both constants were a median 2% above those of a method in VASP, whose static constant erred by about 25% against measured oxides. That one was 1.6 to 1.8 times too high for five of nine films with much La or Zr, and only 0.4 to 0.6 of the four highest measured constants, those of Nb₂O₅, SrTa₂O₆, LaLuO₃ and a bismuth borate.", "electronic_dielectric_constant": 2.53, "static_dielectric_constant": 5.49, "mean_born_charges_e": {"Mg": 2.02, "N": -2.0, "O": -1.7, "Si": 3.13}}, "run_times": ["r²SCAN+rVV10 relaxation, perturbation theory with a field and Allen–Feldman sums in our DFT code (101 atoms): 380 s on 16 vCPUs (AMD EPYC)."]}